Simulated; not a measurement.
{"formula": "RbK2Ag3Bi2", "space_group": "R-3m", "property": "Bader charges", "method": {"name": "r²SCAN+rVV10, with Bader's analysis of the density", "program": "our DFT code", "known_error": "In our tests on over 100 crystals, our DFT code's and VASP's mean charges of an element differed by 0.01 e in the median, and by about 0.3 e at most, in perchlorates, where our DFT code's match a calculation with all the electrons."}, "notes": ["A Bader charge is not an oxidation state: in a salt it's usually smaller, and in an alloy it also counts how the atoms share the space.", "Our own script averages the atoms' charges, and gives any maximum of the density on a bond between two like atoms of a non-metal or metalloid to those atoms.", "The values leave out spin–orbit coupling.", "The remaining notes are on the crystal's structure and ground state.", "The gap in r²SCAN+rVV10 is typically 20 to 30% too narrow, by our tests.", "With spin–orbit coupling a gap in r²SCAN+rVV10 is usually too narrow, so it needn't be nearer the real one than the gap without."], "structure": {"cell": {"a": 6.173, "c": 23.08}, "sites": [["Rb", "3a", 0, 0, 0], ["K", "6c", 0, 0, 0.4163], ["Ag", "9d", 0.5, 0, 0.5], ["Bi", "6c", 0, 0, 0.2601]], "relaxed_in": "r²SCAN+rVV10", "starting_structure": "a calculated one from the Open Quantum Materials Database"}, "values": {"mean_charges_e": {"Rb": 0.74, "K": 0.75, "Ag": -0.23, "Bi": -0.77}, "mean_basin_volumes_Å3": {"Rb": 31.1, "K": 22.3, "Ag": 28.1, "Bi": 46.9}}, "ground_state": {"method": "r²SCAN+rVV10", "program": "our DFT code", "energy_above_hull_meV_per_atom": 0, "magnetic_order": "none"}, "run_times": {"this_property": ["Our DFT code, r²SCAN+rVV10 single point with Bader charges (8 atoms, 196 k-points): 40 s on 4 vCPUs (Intel Xeon)."]}}